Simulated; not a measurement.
{"formula": "Ba6Ge2NF", "space_group": "P2_1/c", "property": "Bader charges", "method": {"name": "r²SCAN+rVV10, with Bader's analysis of the density", "program": "our DFT code", "known_error": "In our tests on over 100 crystals, our DFT code's and VASP's mean charges of an element differed by 0.01 e in the median, and by about 0.3 e at most, in perchlorates, where our DFT code's match a calculation with all the electrons."}, "notes": ["A Bader charge is not an oxidation state: in a salt it's usually smaller, and in an alloy it also counts how the atoms share the space.", "Our own script averages the atoms' charges, and gives any maximum of the density on a bond between two like atoms of a non-metal or metalloid to those atoms."], "caution": "The crystal's structure or ground state is in some doubt; see the notes after the results.", "values": {"mean_charges_e": {"Ba": 1.17, "Ge": -2.15, "N": -1.85, "F": -0.9}, "mean_basin_volumes_Å3": {"Ba": 30.1, "Ge": 50.9, "N": 18.4, "F": 15.2}}, "structure": {"cell": {"a": 7.577, "b": 7.711, "c": 13.216, "beta": 125.01}, "sites": [["Ba", "4e", 0.1605, 0.2179, 0.4588], ["Ba", "4e", 0.2384, 0.7038, 0.4569], ["Ba", "4e", 0.3227, 0.0188, 0.242], ["Ge", "4e", 0.2369, 0.0403, 0.7496], ["N", "2a", 0, 0, 0], ["F", "2d", 0.5, 0, 0.5]], "relaxed_in": "r²SCAN+rVV10", "starting_structure": "a calculated one from the Alexandria database"}, "ground_state": {"method": "r²SCAN+rVV10", "program": "our DFT code", "energy_above_hull_meV_per_atom": 0, "magnetic_order": "none"}, "notes_on_the_results": {"notes": ["The remaining notes are on the crystal's structure and ground state.", "At its size, the gap in r²SCAN+rVV10 is typically 20 to 40% too narrow, by our tests, and can be under half the real one."]}, "run_times": {"this_property": ["Our DFT code, r²SCAN+rVV10 single point with Bader charges (20 atoms, 72 k-points): 30 s on 16 vCPUs (AMD EPYC)."]}}